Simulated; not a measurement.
{"title": "Diffusion of In through CsCl-type RuSi, by Ru vacancies", "series": ["Guests in CsCl-type RuSi, on the Ru site", "In in silicides, on a metal's site"], "method": "Plane-wave PAW DFT in our DFT code, in a neutral periodic cell of the ideal crystal, of fixed size, at 0 K, with no zero-point energy or spin–orbit coupling. The learned potential PET-OMat-S 1.0 proposed starting structures, and gives none of the values. r²SCAN relaxed them with quicker settings: a 2×2×2 k-mesh, a smearing of 0.2 eV, coarser grids, larger cores for a host's late metals, and plane waves that fade out around 390 eV. r²SCAN's energies are single points at those structures, on a 6×6×6 mesh (interpolated from a coarser one) with that cutoff at 450 eV and a search for lower electronic and magnetic states, and are extrapolated from a smearing of 0.1 eV to none. PBEsol, RPBE and optB86b-vdW gave single points on the coarse mesh, with spin only where r²SCAN has moments and with those structures stretched to each one's own lattice, and take r²SCAN's correction for the mesh.", "search": "The potential found 7 forms and tried 73 paths between them. r²SCAN then made 9 relaxations, screened the saddles that could matter by single points, and made 8 climbing-image elastic bands, from bent starts. No saddle's vibrations were calculated. The search allows one vacancy, within 5.3 Å of the guest, and at most one host atom on a wrong site, so it leaves out clusters of vacancies. This is diffusion through the perfect lattice, while in a real film grain boundaries are often much faster.", "definitions": "The migration barrier is the highest saddle of the lowest path found on which the guest can travel without end, over the defect's lowest form. The pair has to travel as a whole, so the vacancy must also get round the guest, or leave it and come back. A binding energy is positive where the two attract. The activation energies are the highest saddle over the lone guest on its site, with and without the cost of making the vacancy, and hold at low temperature while few guests are paired. But where a vacancy costs less than the binding energy, most guests on these sites are paired in equilibrium, so the one with equilibrium vacancies counts from the pair, and equals the migration barrier. Clusters aren't allowed for. A guest that prefers another sort of site has to pay that difference too. A removed host atom goes to a reservoir at either of two limits. Each is where the host meets that pure element (hexagonal close-packed Ru; diamond-cubic Si) or, if that comes first, where the other element's vacancies cost nothing. Each method has its own limits, which are named as in r²SCAN. These are outer bounds, which ignore antisites, the host's other compounds and any that the guest would form. A relaxation volume is by how much the defect would swell a free crystal, and directions are on the conventional cell's three axes.", "known_errors": "Against measurements, the main method's activation energies with equilibrium vacancies, taken at a pure element's chemical potential or midway between the two and not at these records' narrower limits, were 51% off on average (2.25 eV, and at worst 101% too high, for Mo in MoSi₂) for 10 cases in TiC, ZrC, NbC, NiAl, MoSi₂, TiSi₂, CoSi₂ and TiN, and 9 were too high. That misses our mark for the values. The other functionals erred alike. The cell's size and the search's limits explain a part. The rest, which wasn't tested, is probably that real samples are off stoichiometry, and diffuse by clusters of defects or along boundaries. So diffusion in a real film may be many decades faster. The barrier wasn't checked apart from the other terms. In tests, a final mesh 1.6 times as dense moved 9 barriers by 0.01 eV on average (0.4% of their size, and 0.03 eV at most), and 21 vacancies' formation energies by 0.03 eV on average (1.4% of their size, and 0.13 eV at most). Cells of twice the size moved 14 barriers by 0.09 eV on average (3.0% of their size, and 0.39 eV at most), and 12 vacancies' formation energies by 0.07 eV on average (2.3% of their size, and 0.29 eV at most). VASP in our DFT code's place moved 7 barriers by 0.01 eV on average (0.3% of their size, and 0.02 eV at most), and 4 vacancies' formation energies by 0.01 eV on average (0.3% of their size, and 0.02 eV at most). The search can miss a lower path or form. Of 53 routes that a test searched again, twice as hard and with other potentials, 4 ended with a saddle or a resting form over 0.1 eV lower, and 2 with one that much higher, by up to 23% of the barrier. Binding energies are less sure in proportion. The denser mesh moved 7 of them by 0.03 eV on average (9% of their size, and 0.06 eV at most), and the larger cells moved 10 by 0.04 eV (10%, and 0.14 eV at most).", "doubts": ["Some of these results are doubtful; see the notes after them."], "host": {"name": "CsCl-type RuSi", "structure": "CsCl type", "space_group": "Pm-3m (221)", "r²SCAN lattice constants, Å": [2.914, 2.914, 2.914], "r²SCAN bulk modulus, GPa": 279, "supercell": "108 sites, at least 12.36 Å from their images", "formation energy, eV per atom": {"r²SCAN": -0.65, "PBEsol": -0.71, "RPBE": -0.6, "optB86b-vdW": -0.59}, "r²SCAN mean Bader charges, e": {"Ru": -0.78, "Si": 0.78}, "r²SCAN chemical potentials, in eV from the pure elements'": {"Si-rich": {"Ru": -1.3, "Si": 0.0}}}, "values": {"migration barrier, eV": {"r²SCAN": 3.46, "PBEsol": 3.57, "RPBE": 3.13, "optB86b-vdW": 3.27}, "vacancy's formation energy, eV": {"against pure Ru": {"r²SCAN": 1.98, "PBEsol": 2.03, "RPBE": 1.86, "optB86b-vdW": 1.89}, "Ru-rich (where Si vacancies cost nothing)": {"PBEsol": 1.52, "RPBE": 1.13, "optB86b-vdW": 1.31}, "Si-rich": {"r²SCAN": 0.68, "PBEsol": 0.6, "RPBE": 0.66, "optB86b-vdW": 0.71}}, "activation energy with equilibrium vacancies, eV": {"Ru-rich (where Si vacancies cost nothing)": {"r²SCAN": 3.92, "PBEsol": 4.69, "RPBE": 3.87, "optB86b-vdW": 4.19}, "Si-rich": {"r²SCAN": 3.65, "PBEsol": 3.77, "RPBE": 3.4, "optB86b-vdW": 3.59}}, "binding energy of the lowest pair, eV": {"r²SCAN": 0.49, "PBEsol": 0.41, "RPBE": 0.39, "optB86b-vdW": 0.39}, "activation energy at a fixed concentration of vacancies, eV": {"r²SCAN": 2.97, "PBEsol": 3.17, "RPBE": 2.74, "optB86b-vdW": 2.88}, "r²SCAN binding energy of a pair 5.05 Å apart, eV": 0.49, "the path's highest hop that moves the guest": {"in which": "an atom of Si moves 2.79 Å, an atom of Ru moves 2.78 Å and the guest moves 2.23 Å", "its top over the lowest pair, eV": {"r²SCAN": 3.46, "PBEsol": 3.57, "RPBE": 3.13, "optB86b-vdW": 3.27}}, "directions": "That barrier is for travel in all three dimensions."}, "rates": {"about": "Each is log₁₀ of a rate in s⁻¹, as ν exp(−E/kT) with that functional's energy. ν is 3.2 THz, the frequency in a sine-shaped well of the limiting hop's r²SCAN height, length and mass. That leaves out the entropy and the number of equivalent hops, which can add two or more decades, and an error of 0.1 eV is 0.75 decades at 400 °C.", "one pair's passages over the highest saddle": {"100 °C": {"r²SCAN": -34.2, "PBEsol": -35.8, "RPBE": -29.7, "optB86b-vdW": -31.7}, "400 °C": {"r²SCAN": -13.4, "PBEsol": -14.3, "RPBE": -10.9, "optB86b-vdW": -12.0}, "800 °C": {"r²SCAN": -3.7, "PBEsol": -4.3, "RPBE": -2.2, "optB86b-vdW": -2.9}}}, "the lowest form, in r²SCAN": {"form": "The guest is on a site of Ru, 0.15 Å from its centre. Empty site: Ru (4.9 Å from the guest).", "guest's nearest atoms' distances, Å": {"Si": [2.63, 2.63, 2.63, 2.71, 2.71, 2.71, 2.77, 2.93], "Ru": [2.83, 2.83, 2.83, 2.99, 2.99, 2.99]}, "guest's Bader charge, e": 0.56, "guest's Bader volume, Å³": 13.8, "guest's moment, μB": 0.0, "relaxation volume, Å³": 5.1, "atoms around the guest (x y z from it, Å)": "Si -1.46 1.46 -1.64; Si 1.64 1.46 1.45; Si -1.45 -1.64 1.45; Si -1.45 -1.63 -1.62; Si 1.63 1.45 -1.62; Si 1.62 -1.62 1.44; Si 1.60 -1.60 -1.60; Ru -2.83 -0.10 -0.10; Ru 0.10 2.83 -0.10; Ru 0.10 -0.10 2.83; Si -1.69 1.69 1.68; Ru 0.09 -0.09 -2.99; Ru 2.99 -0.09 -0.09; Ru 0.09 -2.99 -0.09"}, "the highest saddle, in r²SCAN": {"on a hop in which": "an atom of Si moves 2.79 Å, an atom of Ru moves 2.78 Å and the guest moves 2.23 Å", "guest's nearest atoms' distances, Å": {"Si": [2.63, 2.64, 2.74, 2.76, 2.78, 2.81, 2.85, 3.0], "Ru": [2.69, 2.71, 2.81, 3.1, 3.32, 3.34]}, "guest's Bader charge, e": 0.62, "guest's Bader volume, Å³": 14.4, "guest's moment, μB": 0.0, "relaxation volume, Å³": 14.9, "atoms around the guest (x y z from it, Å)": "Si 1.94 -1.36 1.16; Si -1.17 -1.34 -1.95; Ru -2.63 0.19 -0.54; Ru 0.54 0.12 2.65; Si -1.93 -0.18 1.94; Si 1.90 1.67 1.12; Si -1.36 2.14 1.13; Ru 0.42 -2.74 -0.44; Si -1.14 1.68 -1.95; Si 1.78 -1.30 -1.81; Si 1.77 1.63 -1.80; Ru 0.35 3.05 -0.40; Ru 3.29 0.20 -0.36; Ru 0.34 0.20 -3.32"}, "path": {"about": "Energies here are r²SCAN's with the quicker settings, over form A, which is the lowest with the final ones. These hops can be repeated without end, and each round advances the guest by 2.06 Å along [1 1 0] on average.", "forms": {"A": {"energy, eV": 0.0, "form": "The guest is on a site of Ru, 0.15 Å from its centre. Empty site: Ru (4.9 Å from the guest)."}, "B": {"form": "The guest is on a site of Si, 0.27 Å from its centre. Empty or shared site: Ru (2.3 Å from the guest). An atom of Si (2.8 Å from the guest) stands on a site of Ru."}, "C": {"energy, eV": 0.09, "form": "The guest is on a site of Ru, 0.04 Å from its centre. Empty site: Ru (4.1 Å from the guest)."}}, "hops": [{"from": "A", "to": "B", "in which": "an atom of Si moves 2.79 Å, an atom of Ru moves 2.78 Å and the guest moves 2.23 Å", "top, eV": 3.34}, {"from": "B", "to": "C", "in which": "an atom of Si moves 2.5 Å and the guest moves 2.25 Å", "top, eV": 1.18}, {"from": "C", "to": "B", "in which": "an atom of Si moves 2.5 Å and the guest moves 2.25 Å", "top, eV": 1.18}, {"from": "B", "to": "B", "in which": "an atom of Si moves 2.62 Å and an atom of Si moves 2.62 Å", "top, eV": 1.27}, {"from": "B", "to": "A", "in which": "an atom of Si moves 2.79 Å, an atom of Ru moves 2.78 Å and the guest moves 2.23 Å", "top, eV": 3.34}]}, "notes_on_the_results": {"doubts": ["In r²SCAN the guest and a vacancy on the Ru sites still attract by 0.49 eV when 5.05 Å apart. If that comes from the cell's size, that site's solution, binding and activation energies are off by up to as much."]}, "run_times": ["r²SCAN relaxation of the perfect supercell, in our DFT code (108 atoms): 90 s on 16 vCPUs (Intel Xeon).", "r²SCAN single points at the full cutoff, on the fine mesh with a search for lower electronic states, and on the coarse mesh, in our DFT code, 6 runs (107 to 108 atoms): 40 to 58 s each on one H100.", "single points in PBEsol, RPBE, optB86b-vdW, in our DFT code, 4 runs (107 to 108 atoms): 10 to 16 s each on one H100.", "relaxations of a reference crystal or molecule in each functional, in our DFT code, 8 runs (2 to 8 atoms): 6 to 18 s each on 8 vCPUs (AMD EPYC).", "a search for forms and paths with the learned potential PET-OMat-S 1.0, which only proposes structures (107 atoms): 1,554 s on 8 vCPUs (Intel Xeon).", "a stretch of the search for the lowest path, which is many r²SCAN relaxations and elastic bands, in our DFT code (107 atoms): 155 s on one H100.", "a search for single sites' forms with the learned potential PET-OMat-S 1.0, which only proposes structures, 2 runs (107 to 108 atoms): 39 to 286 s each on 4 vCPUs (AMD EPYC, Intel Xeon).", "r²SCAN relaxations of one site, in our DFT code, 2 runs (107 to 108 atoms): 37 to 40 s each on 8 vCPUs (AMD EPYC, AMD EPYC 9755)."]}